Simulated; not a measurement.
{"property": "formation energy and charge levels of a defect in a 2D semiconductor or insulator", "host": "monolayer MoTe₂ (2H)", "formula": "MoTe2", "defect": "an adatom of Pb", "symbol": "Pb_ad", "series": ["Adatoms on monolayer MoTe₂, with what is put in changing", "Monolayers with Pb as an adatom, with the host changing"], "method": "Plane-wave PAW DFT in our DFT code, on a free-standing monolayer that repeats only in its plane, with no symmetry and no vibrations. r²SCAN+rVV10 made 96 rough relaxations in a cell of 36 sites at one k-point, from different sites, remade bonds, random moves and net spins, and from the lowest neutral shapes among 120 relaxations in a learned potential. The search had no starts from the learned potential PET-MAD. In 3,051 other cases its starts gave a neutral form over 0.1 eV (4% of a typical gap) below the other first starts' in 1.0%, and such a form of another defect in 2.4%. That test covered only neutral states. r²SCAN+rVV10 relaxed the lowest few at each charge in the main cell of 108 sites at Γ, and HSE06, which has no dispersion here, relaxed the lowest few of those, and each charge's shape at the next. r²SCAN+rVV10 also tried HSE06's lowest. rev-vdW-DF2 relaxed only r²SCAN+rVV10's lowest, or failing that HSE06's. Each of these three functionals has its own lattice, which is held. Forces were brought under 0.025 eV/Å. The charges from −2 to +2 were tried. The screened hybrid is a single point on HSE06's structure. It is r²SCAN with a share of exact exchange that follows the sheet's calculated screening, from 5% at short range to 100% at long range. Spin–orbit coupling is only in the values that name it, which are single points with any moment along the normal. Each listed charge's lowest state in the main cell was tested by our DFT code's search for lower electronic states. A charged cell is corrected to a lone defect by our own form of the dielectric-slab correction (after Komsa and others, Phys. Rev. X 4, 031044), with r²SCAN+rVV10's static polarisabilities and the far atoms' potentials.", "lab_check_and_known_error": "This kind missed its lab check for levels, sites and ionisation energies, and passed it for the type of doping. The levels were measured by tunnelling in Mo and W dichalcogenides on substrates, while these sheets are free, and are themselves uncertain by 0.1 to 0.35 eV. With spin–orbit shifts added, HSE06's one-electron levels missed 21 measured depths by 0.30 eV on average (14% of the gap, against a mark of 10%), mostly by being shallower, and ordered 87% of clearly different pairs rightly. Its charge transition levels missed 12 by 0.29 eV (15%), the screened hybrid's by 0.27 (14%), and both ordered only 55% rightly. HSE06 had the measured type of doping in 24 of 26 cases, and the site, shape or spin in 10 of 14, some of them measured on thicker crystals, and two hosts' ionisation energies missed by 3% on average. Before doubtful measurements were set aside those were 25 of 29, 10 of 15 and, for three hosts, 6%. No formation energy was checked against a measurement. In r²SCAN+rVV10, and mostly in Mo and W dichalcogenides, a cell about twice as large moved formation energies and levels by 0.02 eV on average (under 1% of the mean energy or gap), though a shallow carrier's can move by 0.2. In that functional VASP repeated 49 formation energies to 0.02 eV on average (0.7% of their mean size), and 99 levels to under 0.01 eV (0.3% of the gap). In 59 cases from across this kind, a search with three times the starts found an HSE06 state that was over 0.1 eV lower (4% of a typical gap) at 10 of 195 charges, by up to 0.85 eV, though at none in a Mo or W dichalcogenide.", "definitions": "A defect counts as named while its guests stay near their sites and no other atom leaves its own by most of a bond. Other defects of the same atoms, such as swaps, weren't searched in full. Charge transition levels are thermodynamic, between the lowest shapes and spins found at each charge, and include the weakly screened energy of charging a sheet in vacuum. Of the band gaps, only the screened hybrid's and G₀W₀'s have that energy too, so a level just beyond another method's edge (a negative depth) can be inside a free sheet's gap. The screened hybrid's depths can be a few tenths of an eV too large, as its gap is mostly wider than G₀W₀'s and lacks spin–orbit coupling. A substrate or a dielectric would narrow the gap, and make donors and acceptors shallower. A carrier spreads over the cell if its mean weight on the outer half of the atoms is over 60% of that on all. A charge that is only such a carrier isn't counted, and a method that doesn't hold a charge has no value for its levels. A defect that is positive at mid-gap acts as a donor, and one that is negative as an acceptor, while a neutral one may still be a deep trap. There two charges are given where a level lies within 0.1 eV, and a neutral defect's spread carrier counts as given up. The screening length is 2π times the in-plane polarisability. One-electron levels are Kohn–Sham eigenvalues above that method's valence band, aligned by the far atoms with no charge correction. They're among the ten bands on either side of the last filled one, less those that spread over the cell. Without spin or spin–orbit coupling each holds two electrons. HSE06's solid reservoirs have r²SCAN+rVV10's cells, which are scaled to its own minimum unless they hold layers, chains or molecules. In a limit that is rich in one of the host's elements, the monolayer sets the other's, and no further compound is considered. A method in which the monolayer is unstable against its elements has no such limits. Heights count from the bent sheet, and nearest atoms are in Å from the defect's middle, with z along the normal. Moments are Hirshfeld's. A small v is a vacancy.", "notes": ["Pb_ad(0) ended with another shape in rev-vdW-DF2 than it started with.", "Pb_ad(0) ended with other moments in r²SCAN+rVV10 with spin–orbit coupling than it started with.", "Pb_ad(-1) is counted, in r²SCAN+rVV10 and the runs that start from it, with a net spin of 1 μB.", "Pb_ad(-1) has another spin within 0.05 eV in HSE06, so its spin is undecided.", "Pb_ad(-1) has opposed moments in HSE06, which favours them, so it may be a broken-symmetry stand-in for the true spin state. Its largest moment is 1.4 μB there, and 1.4 in r²SCAN+rVV10.", "Pb_ad(-1) ended with another shape in rev-vdW-DF2 than it started with.", "Pb_ad(-1) ended with other moments in r²SCAN+rVV10 with spin–orbit coupling than it started with.", "In HSE06 the level to the charge -2 lies well inside the conduction band, and isn't listed.", "In the screened hybrid the charge +2 is stable over less than 0.15 eV, which is within the method's error.", "In the screened hybrid the charge -1 isn't listed as stable, since it's the lowest only at Fermi levels where the perfect sheet itself traps carriers, or within 0.05 eV of those."], "host_values": {"lattice_constants_Å": {"HSE06": [3.512], "r²SCAN+rVV10": [3.54], "rev-vdW-DF2": [3.538]}, "bonds_in_HSE06_Å": {"Mo–Te": [2.7]}, "band_gap_eV": {"HSE06": 1.57, "screened hybrid": 1.9, "r²SCAN+rVV10": 1.17, "rev-vdW-DF2": 1.11, "r²SCAN+rVV10 with spin–orbit coupling": 1.04, "G₀W₀ from r²SCAN, on HSE06's structure": 1.67}, "valence_band_from_the_vacuum_eV": {"HSE06": -5.22, "screened hybrid": -5.4, "r²SCAN+rVV10": -5.08, "rev-vdW-DF2": -5.08, "r²SCAN+rVV10 with spin–orbit coupling": -4.95}, "static_screening_length_in_r²SCAN+rVV10_Å": 67.6, "carriers_trapped_by_the_perfect_sheet": {"about": "In the same cells and methods, the sheet with no defect was searched for a pair of holes or of electrons that traps itself, from joined atoms and broken bonds, and in HSE06 for a single carrier, from a few distortions. A positive depth means that they are lower trapped than in the band, and a negative one that the state is metastable. No barrier to trapping was calculated, and none of this was checked against a measurement.", "states": [{"carriers": "an electron", "structure_in_HSE06": "No bond is made or broken. The largest moment is 0.78 μB, on Mo.", "transition": "(0/-1)", "below_the_conduction_band_eV": {"HSE06": -0.06, "screened hybrid": 0.02}}, {"carriers": "two electrons", "structure_in_HSE06": "No bond is made or broken. The largest moment is 0.80 μB, on Mo.", "transition": "(0/-2)", "below_the_conduction_band_eV": {"HSE06": -0.33, "screened hybrid": -0.24}}]}, "formation_energy_eV_per_formula_unit": {"HSE06": -1.0, "r²SCAN+rVV10": -0.66, "rev-vdW-DF2": -0.53}}, "formation_energy_when_neutral_eV": {"from fcc Pb": {"HSE06": 1.99, "r²SCAN+rVV10": 1.97, "rev-vdW-DF2": 2.0}}, "energy_released_as_the_free_neutral_atom_joins_the_sheet_eV": {"HSE06": 0.79, "r²SCAN+rVV10": 1.13, "rev-vdW-DF2": 1.15}, "charge_with_the_Fermi_level_at_mid_gap": {"HSE06": "+1 or 0", "screened hybrid": "0", "r²SCAN+rVV10": "+1 or 0", "rev-vdW-DF2": "+1 or 0"}, "charges_stable_within_the_gap": {"HSE06": [1, 0], "screened hybrid": [2, 1, 0]}, "charge_transition_levels": [{"transition": "(+2/+1)", "from_the_vacuum_eV": {"HSE06": -5.33, "screened hybrid": -5.37, "r²SCAN+rVV10": -5.34, "rev-vdW-DF2": -5.35, "r²SCAN+rVV10 with spin–orbit coupling": -5.5}, "above_the_valence_band_eV": {"HSE06": -0.11, "screened hybrid": 0.03, "r²SCAN+rVV10": -0.27, "rev-vdW-DF2": -0.27, "r²SCAN+rVV10 with spin–orbit coupling": -0.56}, "below_the_conduction_band_eV": {"HSE06": 1.68, "screened hybrid": 1.88, "r²SCAN+rVV10": 1.44, "rev-vdW-DF2": 1.38, "r²SCAN+rVV10 with spin–orbit coupling": 1.6}}, {"transition": "(+1/0)", "from_the_vacuum_eV": {"HSE06": -4.51, "screened hybrid": -4.58, "r²SCAN+rVV10": -4.58, "rev-vdW-DF2": -4.61, "r²SCAN+rVV10 with spin–orbit coupling": -4.62}, "above_the_valence_band_eV": {"HSE06": 0.7, "screened hybrid": 0.82, "r²SCAN+rVV10": 0.49, "rev-vdW-DF2": 0.47, "r²SCAN+rVV10 with spin–orbit coupling": 0.33}, "below_the_conduction_band_eV": {"HSE06": 0.87, "screened hybrid": 1.09, "r²SCAN+rVV10": 0.68, "rev-vdW-DF2": 0.64, "r²SCAN+rVV10 with spin–orbit coupling": 0.71}}, {"transition": "(0/-1)", "caution": "Some of these results are doubtful; see the notes after them.", "from_the_vacuum_eV": {"HSE06": -3.63, "screened hybrid": -3.56, "r²SCAN+rVV10": -3.63, "rev-vdW-DF2": -3.73, "r²SCAN+rVV10 with spin–orbit coupling": -3.63}, "above_the_valence_band_eV": {"HSE06": 1.58, "screened hybrid": 1.84, "r²SCAN+rVV10": 1.44, "rev-vdW-DF2": 1.35, "r²SCAN+rVV10 with spin–orbit coupling": 1.31}, "below_the_conduction_band_eV": {"HSE06": -0.01, "screened hybrid": 0.06, "r²SCAN+rVV10": -0.27, "rev-vdW-DF2": -0.24, "r²SCAN+rVV10 with spin–orbit coupling": -0.27}, "notes_on_the_results": {"caution": ["In HSE06 and the screened hybrid the perfect sheet's own level for trapped electrons is deeper than this one or within 0.2 eV of it, so in this step the defect holds them little better, if at all. At the charge -1, r²SCAN+rVV10 has another shape or spin than HSE06, and rev-vdW-DF2 starts from that. At the charge -1 the carrier is lower when spread over the cell in r²SCAN+rVV10, where a higher state that holds it is counted."]}}], "agreement_of_the_methods": "HSE06, r²SCAN+rVV10 and rev-vdW-DF2 agree on the sign of the formation energy from the elements, and span 0.03 eV, or 2% of the largest. HSE06, screened hybrid, r²SCAN+rVV10 and rev-vdW-DF2 agree on its charge at mid-gap, though a level lies close to there. From the vacuum, the 4 functionals' (+2/+1) levels span 0.04 eV, or 3% of HSE06's gap. From the vacuum, the 4 functionals' (+1/0) levels span 0.10 eV, or 6% of HSE06's gap. From the vacuum, the 4 functionals' (0/-1) levels span 0.17 eV, or 11% of HSE06's gap.", "states": [{"charge": 2, "method": "HSE06", "net_spin_μB": 0, "structure": "One Pb lies 2.07 Å beyond the sheet's outer plane of atoms, in line with a site of Mo along the normal, with 3 Te at 2.99 Å.", "Bader_charges_e": ["Pb +0.87"], "one_electron_levels_in_the_gap_eV": {"HSE06": ["1.20 (×2): empty, 37% on Mo, 34% on Pb, 29% on Te", "1.31: empty, 60% on Mo, 20% on Pb, 19% on Te"], "r²SCAN+rVV10 with spin–orbit coupling": ["0.38 (×2): empty", "0.91 (×2): empty", "0.96 (×2): empty"]}, "charge_correction_eV": 2.92, "nearest_atoms": ["Pb 0.00 0.00 3.93", "Te -1.86 -1.08 1.84", "Te 1.86 -1.07 1.84", "Te 0.00 2.15 1.84", "Mo 0.00 0.00 0.16"]}, {"charge": 1, "method": "HSE06", "net_spin_μB": 1, "structure": "One Pb lies 2.47 Å beyond the sheet's outer plane of atoms, bridging two atoms, with 2 Te at 3.06 Å.", "largest_moments_μB": ["Pb 0.74", "Mo 0.08", "Mo 0.06"], "Bader_charges_e": ["Pb +0.56"], "one_electron_levels_in_the_gap_eV": {"HSE06": ["0.17: up, filled, 58% on Pb, 23% on Mo, 19% on Te", "1.27: up, empty, 44% on Mo, 28% on Te, 27% on Pb", "1.53: up, empty, 40% on Mo, 35% on Pb, 25% on Te", "1.37: down, empty, 39% on Mo, 31% on Pb, 30% on Te", "1.43: down, empty, 51% on Mo, 25% on Pb, 24% on Te"], "r²SCAN+rVV10 with spin–orbit coupling": ["0.48: empty", "0.91: empty"]}, "charge_correction_eV": 0.78, "nearest_atoms": ["Pb 0.00 0.00 4.27", "Te 1.75 -0.09 1.76", "Te -1.75 -0.09 1.76", "Te 0.00 3.00 1.80", "Te 0.00 -3.15 1.81"]}, {"charge": 0, "method": "HSE06", "net_spin_μB": 2, "structure": "One Pb lies 2.86 Å beyond the sheet's outer plane of atoms, in line with a site of Te along the normal, with 1 Te at 2.93 Å.", "largest_moments_μB": ["Pb 1.41", "Mo 0.18", "Mo 0.18", "Mo 0.18", "Mo -0.10", "Mo -0.10", "Mo -0.10"], "Bader_charges_e": ["Pb +0.16"], "one_electron_levels_in_the_gap_eV": {"HSE06": ["0.65 (×2): up, filled, 68% on Pb, 17% on Te, 15% on Mo"], "r²SCAN+rVV10 with spin–orbit coupling": ["0.52 (×2): filled"]}, "nearest_atoms": ["Pb 0.00 0.00 4.64", "Te -0.01 -0.01 1.71", "Te 1.75 3.04 1.79", "Te 3.51 0.00 1.79", "Te 1.74 -3.05 1.79", "Te -1.77 3.04 1.79", "Te -1.77 -3.05 1.79", "Te -3.53 0.00 1.79"], "next_states_found": [{"higher_by_eV": {"HSE06": 0.19}, "net_spin_μB": 0, "structure": "One Pb lies 2.84 Å beyond the sheet's outer plane of atoms, in line with a site of Te along the normal, with 1 Te at 2.91 Å. Its moments are opposed (a broken-symmetry state), so this isn't a true gap between multiplets."}, {"higher_by_eV": {"HSE06": 0.24}, "net_spin_μB": 0, "structure": "One Pb lies 2.42 Å beyond the sheet's outer plane of atoms, bridging two atoms, with 2 Te at 3.00 Å."}]}, {"charge": -1, "method": "HSE06", "net_spin_μB": 3, "structure": "One Pb lies 2.75 Å beyond the sheet's outer plane of atoms, leaning from its nearest atom, with 1 Te at 2.94 Å.", "largest_moments_μB": ["Pb 1.44", "Mo 0.82", "Mo 0.82", "Mo -0.48", "Mo 0.17", "Mo -0.14", "Mo -0.14"], "Bader_charges_e": ["Pb +0.07"], "one_electron_levels_in_the_gap_eV": {"HSE06": ["0.46: up, filled, 46% on Mo, 29% on Pb, 25% on Te", "0.70: up, filled, 68% on Pb, 17% on Te, 15% on Mo", "0.90: up, filled, 42% on Pb, 39% on Mo, 20% on Te", "0.19: down, filled, 70% on Mo, 30% on Te"], "r²SCAN+rVV10 with spin–orbit coupling": ["0.10: filled", "0.52: filled", "0.62: filled", "0.79: filled"]}, "charge_correction_eV": 0.66, "nearest_atoms": ["Pb 0.00 0.00 4.54", "Te -0.41 -0.20 1.64", "Te 3.13 -0.18 1.80", "Te 1.38 2.86 1.80", "Te 1.45 -3.26 1.85", "Te -2.14 2.95 1.85"], "next_states_found": [{"higher_by_eV": {"HSE06": 0.0}, "net_spin_μB": 1, "structure": "One Pb lies 2.74 Å beyond the sheet's outer plane of atoms, leaning from its nearest atom, with 1 Te at 2.95 Å. Its moments are opposed (a broken-symmetry state), so this isn't a true gap between multiplets."}]}], "lowest_neutral_shapes_of_the_search": [{"method": "r²SCAN+rVV10, roughly, in the small cell", "above_the_lowest_eV": 0.0, "net_spin_μB": 2, "structure": "One Pb lies 2.83 Å beyond the sheet's outer plane of atoms, leaning from its nearest atom, with 1 Te at 2.92 Å."}, {"method": "r²SCAN+rVV10, roughly, in the small cell", "above_the_lowest_eV": 0.27, "net_spin_μB": 0, "structure": "One Pb lies 2.40 Å beyond the sheet's outer plane of atoms, bridging two atoms, with 2 Te at 3.00 Å."}], "run_times": ["r²SCAN+rVV10 single point in our DFT code (36 atoms): 14 s on 4 vCPUs (AMD EPYC).", "r²SCAN+rVV10 rough relaxations of the search, up to eight in turn, in our DFT code, 21 runs (37 atoms): 36 to 3,403 s each on 4 vCPUs (AMD EPYC 9755).", "relaxations with a learned potential, and not DFT (37 atoms): 2 s on one shared H100.", "r²SCAN+rVV10 single point in our DFT code, 7 runs (108 to 109 atoms): 43 to 259 s each on 16 vCPUs (AMD EPYC, AMD EPYC 9755, Intel Xeon 6975P-C).", "r²SCAN+rVV10 relaxation in our DFT code, 17 runs (109 atoms): 124 to 1,151 s each on 16 vCPUs (AMD EPYC 9755, Intel Xeon 6975P-C).", "HSE06 single point in our DFT code (108 atoms): 14 s on one H100.", "HSE06 relaxation in our DFT code, 20 runs (109 atoms): 13 to 59 s each on one H100.", "HSE06 search for a lower electronic state in our DFT code, 6 runs (109 atoms): 46 to 243 s each on one H100.", "r²SCAN+rVV10 search for a lower electronic state in our DFT code, 6 runs (109 atoms): 414 to 2,533 s each on 16 vCPUs (AMD EPYC 9755, Intel Xeon 6975P-C).", "screened hybrid single point in our DFT code (108 atoms): 31 s on one H200.", "screened hybrid single point with a search for a lower electronic state in our DFT code, 5 runs (109 atoms): 51 to 165 s each on one H100.", "rev-vdW-DF2 single point in our DFT code (108 atoms): 26 s on 16 vCPUs (AMD EPYC).", "rev-vdW-DF2 relaxation with a search for a lower electronic state in our DFT code, 5 runs (109 atoms): 150 to 781 s each on 16 vCPUs (AMD EPYC 9755).", "r²SCAN+rVV10 spin–orbit single point in our DFT code (108 atoms): 15 s on one H200.", "r²SCAN+rVV10 spin–orbit single point with a search for a lower electronic state in our DFT code, 5 runs (109 atoms): 33 to 198 s each on one H100."]}